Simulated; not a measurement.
{"formula": "Ba2Si", "space_group": "Pnma", "property": "point defect", "of": {"defect": "C on Si's site"}, "method": {"name": "DD-RSH-CAM supercell at one k-point, with the atoms held where r²SCAN left them after a search in PBEsol, and corrected for its size", "program": "VASP 6.6.1, with our DFT code for the band gap and the permittivities, and pydefect 0.10.1 for the correction"}, "notes": ["Charges from +4 to −2 were calculated, in a supercell of 48 atoms whose images lie 13.2 Å apart. There, at one mean-value k-point, away from Γ, VASP relaxed 25 defect structures with PBEsol, and then, with r²SCAN, the best at each charge that the defect held. A relaxation stops, often at its first step in the second functional, once it is predicted to gain under 4 meV more in the first or 8 meV in the second, and that gain is counted. One that runs out of steps may have up to 50 meV left. The size correction (after Kumagai and Oba) uses a static permittivity of 26 to 39 by axis, from our DFT code's perturbation theory with r²SCAN. That functional gives this crystal a direct gap of only 0.16 eV, so the permittivity is a rough one, from a coarse k-mesh that avoids the points of high symmetry.", "VASP then ran DD-RSH-CAM on four of the defect's structures and on the perfect cell, with the atoms held. Those are the states that were stable in r²SCAN or might become so, and the hybrid hasn't tested any other charge. The valence-band top is the perfect cell's highest level, moved by r²SCAN's step from its k-point to the true top, and the gap of 0.2 eV is DD-RSH-CAM's by our DFT code. DD-RSH-CAM's share of exact exchange falls from 100% at short range to 6% at long range, which is the inverse of the crystal's electronic permittivity, and is half way between at 0.4 Å."], "caution": "Some of these results are doubtful; see the notes after them.", "structure": {"cell": {"a": 8.465, "b": 5.411, "c": 10.121}, "sites": [["Ba", "4c", 0.0189, 0.25, 0.1715], ["Ba", "4c", 0.1464, 0.25, 0.5835], ["Si", "4c", 0.2492, 0.25, 0.9003]], "relaxed_in": "r²SCAN", "starting_structure": "a calculated one from the Materials Project"}, "values": {"host_band_gap_eV": 0.18, "stable_charges": [2, 1, 0], "further_charges_may_be_stable": true, "transition_levels": [{"charges": "+2/+1", "above_valence_band_eV": 0.01, "below_conduction_band_eV": 0.17}, {"charges": "+1/0", "above_valence_band_eV": null, "below_conduction_band_eV": null}]}, "ground_state": {"method": "r²SCAN", "program": "our DFT code", "energy_above_hull_meV_per_atom": 0, "magnetic_order": "none"}, "notes_on_the_results": {"notes": ["Those differ slightly, which adds to the error of any difference between the runs, and can by itself fail a check.", "As the Fermi level rises through the gap, the defect's charge goes from +2 to +1, then 0. (+2/+1) lies 0.01 eV above the valence-band top and 0.17 eV below the conduction-band bottom. (+1/0) isn't settled: at a charge of 0, a further electron may well be held like the one before it, but this method can't show by how much. It isn't known whether the defect can turn negative.", "Counting from the valence-band top, the study from r²SCAN's energies, in HSE06's gap of 0.3 eV, has (+2/+1) at 0.13 eV; (+1/0) not settled. That puts (+2/+1) 0.18 eV below HSE06's conduction-band bottom.", "At a charge of +1, with one unpaired electron and 46% of the atoms' spin on one C, it has 1 Si at 1.82 Å and 2 Ba at 2.90 to 3.22 Å, where Si had 7 Ba at 3.32 to 3.60 Å (of which 5 Ba are now 5.73 to 6.01 Å away), and lies 3.8 Å off the site. At a charge of +2, with two unpaired electrons and 43% of the atoms' spin on one C, it has 1 Si at 1.81 Å and 2 Ba at 2.95 to 3.23 Å, where Si had 7 Ba at 3.32 to 3.60 Å (of which 5 Ba are now 5.66 to 6.01 Å away), and lies 3.8 Å off the site.", "That near the valence-band top, and at so high a charge, (+2/+1) may not lie in the gap at all, given the error of the correction for the cell's size.", "These further numbers aren't settled. By DD-RSH-CAM's own states, at +3, +2, +1 and 0, (+1/0) lies 0.09 eV inside the conduction band.", "Each charge's spin was chosen at a k-point that splits degenerate levels, and in PBEsol unless another came close there, so a higher one may be the true one. At a charge of +1 and +2 it has moved so far that it is really an interstitial beside a vacancy. An electron that might trap itself beside it wasn't sought. Only the nearest neighbours are listed, so longer bonds may be left out.", "The remaining notes are on the crystal's structure and ground state.", "In r²SCAN, a gap as narrow as this crystal's is often half the real one, or less."], "on_the_method": {"known_error": "This sort of defect wasn't checked systematically, but donors' levels deeper than 0.1 eV were 0.4 eV from measured ones on average, and anion vacancies' 0.2 eV."}}, "run_times": {"this_property": ["Our DFT code, r²SCAN DFPT permittivity and Born charges with their ground state (12 atoms, 90 k-points, further k-points of its own for the field's response): 3.1 min on 16 vCPUs (Intel Xeon).", "Our DFT code, RPA@r²SCAN dielectric matrix at one q-point with its ground state (12 atoms, 2 k-points, 1,934 empty bands, 150 eV screening cutoff): 4.4 min on 16 vCPUs (Intel Xeon).", "Our DFT code, DD-RSH-CAM single point (12 atoms, 32 k-points): 52 s on 32 vCPUs (AMD EPYC).", "Our DFT code, DD-RSH-CAM's screened stand-in single point with band energies, 2 runs (12 atoms, 32 k-points): 72 s (bands at 4 k-points) and 80 s (bands at 2 k-points) on 32 vCPUs (AMD EPYC).", "Our DFT code, r²SCAN single point, 2 runs (12 atoms): 10 s (24 k-points) and 18 s (90 k-points) on 4 vCPUs (Intel Xeon).", "Our DFT code, HSE06 single point with band energies, 2 runs (12 atoms, 32 k-points): 69 s (bands at 2 k-points) and 92 s (bands at 4 k-points) on 32 vCPUs (Intel Xeon).", "Our DFT code, r²SCAN single point with band energies (12 atoms, 54 k-points, bands at 4 k-points): 15 s on 4 vCPUs (Intel Xeon).", "Our DFT code, r²SCAN DFPT permittivity and Born charges with their ground state (12 atoms, 24 k-points): 3.1 min on 16 vCPUs (Intel Xeon).", "Our DFT code, r²SCAN DFPT Γ-point phonons with their ground state (12 atoms, 24 k-points): 5.2 min on 16 vCPUs (Intel Xeon).", "pydefect, finite-size charge corrections, 28 runs: 1 to 3 s each on 4 vCPUs, summing to 54 s.", "Its runs, timed or not, include those on the perfect crystal, and the semilocal search for the defect's structures."]}}